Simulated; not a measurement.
{"material": "I4/mcm CuAl₂(110) on P-3m1 Ni₂In₃(01-11)", "family": "joints between two conductors", "design": {"substrate": "Ni2In3", "film": "CuAl2", "fit": 1}, "method": "One abrupt interface between two stoichiometric slabs in vacuum, at 0 K, with the film strained to the substrate. Indices are on the axes of each space group's standard setting. Each crystal was relaxed beforehand in r²SCAN+rVV10 in VASP. The learned potential PET-MAD ranked its faces and endings, and with D3 chose the arrangement, and but for magnetic metals and some other magnets set the film's thinning and inner displacements and each slab's far face, which DFT holds as they are. r²SCAN+rVV10 in our DFT code (PAW, 480 eV, dipole correction) relaxed up to 6 Å on each side of the interface, and the same atoms of each slab alone, for up to three pairs of endings. The values are those of the pair with the highest work of separation less the cost of its two cuts, which is the potential's less what the bare slabs gain in DFT.", "check_against_measurements": {"summary": "The works were compared with published values for 30 pairs. The 6 pairs of solid elements, whose values rest on estimated surface energies, were 0.27 J/m² off (root mean square), but the 24 of a metal on a carbide, nitride or boride, mostly measured as liquid drops and then raised by 28% (the median by which the solid metals' calculated surface energies exceed their liquids' measured surface tensions), were 1.3 J/m² too high on average, and their differences hardly beat predicting none (1.15 against 1.26 J/m²). The work functions of 41 faces, nearly all of elements, were 0.31 eV off, and 0.11 eV too low on average. Works between other compounds, and the distance, are unchecked. About a fifth of the library was added after this comparison: most of its magnets, ordered alloys and semimetals, every crystal of over 24 atoms, and those with Pr, Nd or a noble gas.", "properties": {"work of separation": {"bar": "missed, with an error in a change of 1.18 J/m², against a bar of 0.45 and 1.44 for predicting no change", "least_change_taken_as_resolved": "1.45 J/m²"}, "contact potential": {"bar": "missed, with an error in a change of 0.41 eV, against a bar of 0.30 and 0.82 for predicting no change", "least_change_taken_as_resolved": "0.45 eV"}}}, "warnings": ["Nothing tests how far the two crystals would react in time, or whether this interface could be grown. Other faces, endings or oxygen contents can give very different values."], "caution": "Some of these results are doubtful; see the notes after them.", "substrate": {"formula": "Ni2In3", "space_group": "P-3m1", "lattice_lengths_A": [4.377, 4.377, 5.264], "face": "(01-11)", "cells_in_the_ending": 1, "outer_planes_before_relaxing": "In, Ni at 0.4 Å, In at 1.0 Å, Ni at 1.6 Å", "on_the_relaxed_bare_face": "each element's outermost atom lies at a depth of 0.0 Å for In and 0.4 Å for Ni", "bare_work_function_eV": 4.29}, "film": {"formula": "CuAl2", "space_group": "I4/mcm", "lattice_lengths_A": [5.99, 5.99, 4.791], "face": "(110)", "cells_in_the_ending": 1, "outer_planes_before_relaxing": "Al₂, Al at 1.3 Å, Cu₂ at 2.1 Å, Al at 2.9 Å", "on_the_relaxed_bare_face": "each element's outermost atom lies at a depth of 0.0 Å for Al and 2.1 Å for Cu", "note": "The lattice lengths are the unstrained crystal's, and the bare levels the strained film's.", "bare_work_function_eV": 4.53}, "fit": "7 cells of CuAl₂(110) on 5 of Ni₂In₃(01-11), with [1-12] along [5-1-4-3], in 142.0 Å² and 226 atoms; the film is strained by +0.5% and −0.6% in the plane and +0.1% along its normal", "values": {"work_of_separation_J_per_m2": 1.96, "shortest_distance_across_A": 2.35, "contact_potential_eV": 0.25}, "standard_errors": {"work_of_separation_J_per_m2": 0.01, "contact_potential_eV": 0.03, "shortest_distance_across_A": 0.03}, "definitions": {"work_of_separation_J_per_m2": "The energy to part the interface into two relaxed slabs, with the film still strained.", "shortest_distance_across_A": "The shortest distance between an atom of the substrate and one of the film.", "contact_potential_eV": "The film's work function less the substrate's, on the bare faces that join.", "standard_errors": "Rough allowances for tied endings, a field in a slab, charge in r²SCAN's bands or a semimetal's gap on the k-mesh. They aren't statistical, and leave out the method's own error."}, "search": ["the learned potential PET-MAD, with D3's dispersion, relaxed 32 placings of 2 pairs of endings, and has a work of separation of 2.16 J/m² for this one", "Ni₂In₃ ends, before relaxing and in one cell of its face, in In, Ni at 0.4 Å, In at 1.0 Å, Ni at 1.6 Å", "CuAl₂ ends, before relaxing and in one cell of its face, in Al₂, Al at 1.3 Å, Cu₂ at 2.1 Å, Al at 2.9 Å"], "other_endings": ["in the same DFT with CuAl₂ ending in Al, Cu₂ at 0.8 Å, Al at 1.5 Å, Al₂ at 2.9 Å, which ranks 0.01 J/m² behind: contact potential +0.19 eV and work of separation 1.94 J/m², with a bare work function of 4.48 eV for CuAl₂ and Al–Ni nearest across (its joined cell's furthest atom, of In, moved 0.46 Å)", "another pair of endings ties with the first, in this ranking or in the potential's alone, so its values could have come first"], "bonding": "shortest distance across 2.35 Å (Al–Ni, the film's atom first); contacts within 1.17 times their covalent radii and 0.7 Å of both atoms' shortest: Al–Ni 9.9 per nm² at 2.35–2.74 Å, Al–In 15.5 per nm² at 2.70–3.07 Å", "structure": {"cell_A": [[-10.943, -6.487, 0.0], [10.943, -6.487, 0.0], [0.0, 0.0, 38.4]], "symbols": "In Ni In Ni In In Ni In Ni In In Ni In Ni In In Ni In Ni In In Ni In Ni In In Ni In Ni In In Ni In Ni In In Ni In Ni In In Ni In Ni In In Ni In Ni In In Ni In Ni In In Ni In Ni In In Ni In Ni In In Ni In Ni In In Ni In Ni In In Ni In Ni In In Ni In Ni In In Ni In Ni In In Ni In Ni In In Ni In Ni In Al Cu Cu Al Al Al Al Cu Cu Al Al Al Al Cu Cu Al Al Al Al Cu Cu Al Al Al Al Cu Cu Al Al Al Al Cu Cu Al Al Al Al Cu Cu Al Al Al Al Cu Cu Al Al Al Al Cu Cu Al Al Al Al Cu Cu Al Al Al Al Cu Cu Al Al Al Al Cu Cu Al Al Al Al Cu Cu Al Al Al Al Cu Cu Al Al Al Al Cu Cu Al Al Al Al Cu Cu Al Al Al Al Cu Cu Al Al Al Al Cu Cu Al Al Al Al Cu Cu Al Al Al Al Cu Cu Al Al Al Al Cu Cu Al Al Al", "substrate_atoms": 100, "positions_from_the_learned_potential_A": [[-2.19, -3.52, 7.45], [-4.37, -5.02, 7.93], [-2.19, -6.46, 8.08], [8.76, -7.66, 8.88], [-4.38, -2.79, 9.28], [-4.38, -5.58, 10.45], [6.57, -7.19, 10.81], [-2.19, -2.07, 11.37], [-4.37, -3.41, 11.98], [-2.19, -5.04, 12.33], [6.54, -7.77, 13.5], [-2.17, -2.92, 13.83], [-4.35, -4.28, 14.4], [-2.16, -5.65, 15.01], [8.73, -7.23, 15.41], [-2.09, -3.5, 16.45], [-4.4, -5.18, 16.82], [-6.57, -6.6, 17.26], [8.73, -7.76, 18.08], [-4.34, -2.83, 17.98], [2.19, -3.52, 7.45], [0.0, -5.02, 7.93], [2.19, -6.46, 8.08], [-8.75, -7.66, 8.88], [0.0, -2.79, 9.28], [-0.0, -5.58, 10.45], [0.0, -0.7, 10.81], [2.19, -2.07, 11.37], [0.0, -3.41, 11.98], [2.19, -5.04, 12.33], [-0.04, -1.29, 13.47], [2.2, -2.95, 13.85], [0.03, -4.31, 14.44], [2.21, -5.66, 15.08], [-8.83, -7.3, 15.34], [2.2, -3.55, 16.55], [-0.03, -5.15, 17.01], [-2.25, -6.35, 17.64], [2.19, -1.39, 18.02], [-0.0, -2.75, 18.33], [4.38, -10.01, 7.45], [2.19, -11.51, 7.93], [-6.56, -6.46, 8.08], [4.38, -7.66, 8.88], [2.19, -9.28, 9.28], [-8.75, -5.58, 10.45], [2.19, -7.19, 10.81], [4.38, -8.56, 11.37], [2.19, -9.9, 11.98], [-6.57, -5.04, 12.33], [2.19, -7.78, 13.51], [4.37, -9.4, 13.84], [2.17, -10.81, 14.42], [-6.56, -5.64, 14.9], [4.37, -7.23, 15.47], [4.38, -10.03, 16.4], [-8.74, -5.27, 16.94], [0.01, -12.88, 17.68], [4.39, -7.78, 18.2], [2.37, -9.65, 18.34], [-4.37, -10.01, 7.45], [4.38, -5.02, 7.93], [6.57, -6.46, 8.08], [-4.37, -7.66, 8.88], [4.38, -2.79, 9.28], [4.38, -5.58, 10.45], [-6.56, -7.19, 10.81], [-4.38, -8.56, 11.37], [4.38, -3.41, 11.98], [6.57, -5.04, 12.33], [-6.58, -7.8, 13.47], [-4.37, -9.44, 13.84], [4.38, -4.3, 14.48], [6.56, -5.62, 15.07], [-4.31, -7.25, 15.29], [-4.38, -9.95, 16.51], [4.28, -5.19, 17.11], [2.08, -6.46, 17.77], [-4.42, -7.71, 17.98], [4.43, -2.86, 18.48], [0.0, -10.01, 7.45], [-2.19, -11.51, 7.93], [0.0, -12.95, 8.08], [0.0, -7.66, 8.88], [-2.19, -9.28, 9.28], [8.75, -5.58, 10.45], [-2.19, -7.19, 10.81], [0.0, -8.56, 11.37], [-2.19, -9.9, 11.98], [0.0, -11.53, 12.33], [-2.13, -7.78, 13.47], [0.01, -9.42, 13.86], [-2.18, -10.77, 14.47], [-0.01, -12.12, 15.06], [0.0, -7.25, 15.45], [0.03, -9.99, 16.52], [8.74, -5.2, 17.0], [6.54, -6.33, 17.75], [-0.08, -7.83, 18.11], [-2.14, -9.48, 18.4], [0.6, -10.35, 30.95], [-0.18, -8.04, 30.51], [2.17, -8.5, 30.5], [-1.74, -9.89, 29.79], [0.84, -9.01, 28.41], [0.36, -11.7, 28.4], [-1.74, -9.89, 27.07], [2.17, -8.5, 26.32], [-0.18, -8.04, 26.32], [0.6, -10.35, 25.55], [-1.54, -8.62, 24.27], [-1.98, -11.27, 24.19], [0.56, -10.37, 22.88], [-0.22, -7.98, 22.29], [2.1, -8.44, 22.26], [-1.76, -9.88, 21.32], [0.67, -8.82, 20.2], [0.31, -11.4, 20.16], [3.73, -6.64, 30.95], [2.95, -4.33, 30.51], [5.29, -4.79, 30.5], [1.38, -6.18, 29.79], [3.97, -5.3, 28.41], [3.49, -7.99, 28.4], [1.39, -6.18, 27.07], [5.29, -4.79, 26.32], [2.95, -4.33, 26.32], [3.73, -6.65, 25.55], [1.67, -4.76, 24.14], [1.14, -7.4, 24.29], [3.66, -6.57, 22.89], [2.97, -4.33, 21.78], [5.27, -4.87, 22.06], [1.33, -6.16, 21.21], [4.23, -5.52, 19.61], [3.39, -7.95, 20.3], [-4.09, -9.42, 30.95], [-4.87, -7.11, 30.51], [-2.52, -7.57, 30.5], [-6.43, -8.96, 29.79], [-3.85, -8.08, 28.41], [6.61, -4.28, 28.4], [-6.43, -8.96, 27.07], [-2.52, -7.57, 26.32], [-4.87, -7.11, 26.32], [-4.09, -9.43, 25.55], [-6.19, -7.63, 24.18], [4.28, -3.81, 24.15], [-4.06, -9.5, 22.86], [-4.86, -7.06, 22.12], [-2.54, -7.57, 22.19], [-6.3, -9.0, 21.4], [-3.86, -8.19, 20.2], [6.64, -4.33, 20.07], [-5.65, -4.79, 30.95], [4.51, -8.96, 30.51], [-4.09, -2.94, 30.5], [2.95, -10.82, 29.79], [-5.41, -3.45, 28.41], [-5.89, -6.14, 28.4], [2.95, -10.82, 27.07], [-4.09, -2.94, 26.32], [4.51, -8.96, 26.32], [-5.65, -4.79, 25.55], [3.15, -9.54, 24.28], [-8.22, -5.72, 24.14], [-5.67, -4.81, 22.88], [4.46, -8.95, 22.27], [-4.1, -2.91, 22.16], [2.9, -10.7, 21.43], [-5.58, -3.45, 20.23], [-5.41, -6.07, 19.73], [8.42, -7.57, 30.95], [7.64, -5.26, 30.51], [-0.96, -12.21, 30.5], [6.07, -7.11, 29.79], [8.66, -6.23, 28.41], [-2.76, -2.43, 28.4], [6.07, -7.11, 27.07], [-0.96, -12.21, 26.32], [7.64, -5.26, 26.32], [8.42, -7.57, 25.55], [6.31, -5.77, 24.2], [5.84, -8.42, 24.27], [8.4, -7.57, 22.9], [7.66, -5.32, 22.06], [-0.96, -12.24, 22.07], [6.02, -7.15, 21.37], [8.79, -5.99, 19.71], [-2.71, -2.26, 20.17], [-0.96, -5.72, 30.95], [-1.74, -3.4, 30.51], [0.6, -3.87, 30.5], [-3.31, -5.26, 29.79], [-0.72, -4.37, 28.41], [-1.2, -7.06, 28.4], [-3.3, -5.26, 27.07], [0.6, -3.87, 26.32], [-1.74, -3.4, 26.32], [-0.96, -5.72, 25.55], [-3.05, -3.92, 24.22], [-3.56, -6.55, 24.24], [-0.95, -5.66, 22.88], [-1.73, -3.41, 22.11], [0.68, -3.82, 22.0], [-3.28, -5.21, 21.25], [-0.77, -4.59, 20.08], [-1.25, -7.11, 20.15], [2.16, -2.01, 30.95], [-9.56, -6.18, 30.51], [-7.21, -6.65, 30.5], [-0.18, -1.55, 29.79], [-8.54, -7.15, 28.41], [1.92, -3.36, 28.4], [-0.18, -1.55, 27.07], [-7.21, -6.65, 26.32], [-9.56, -6.18, 26.32], [2.17, -2.01, 25.55], [0.09, -0.22, 24.18], [-0.4, -2.88, 24.19], [2.26, -1.99, 22.92], [-9.51, -6.21, 21.96], [-7.18, -6.64, 21.8], [-0.22, -1.54, 21.48], [-8.27, -6.05, 19.46], [2.16, -2.26, 20.26]], "relaxed_positions_A": [[-2.19, -3.52, 7.45], [-4.37, -5.02, 7.93], [-2.19, -6.46, 8.08], [8.76, -7.66, 8.88], [-4.38, -2.79, 9.28], [-4.38, -5.58, 10.45], [6.57, -7.19, 10.81], [-2.19, -2.07, 11.37], [-4.37, -3.41, 11.98], [-2.19, -5.04, 12.33], [6.55, -7.75, 13.52], [-2.16, -2.9, 13.83], [-4.34, -4.25, 14.38], [-2.14, -5.58, 14.98], [8.75, -7.21, 15.44], [-2.1, -3.45, 16.49], [-4.3, -5.12, 16.78], [-6.49, -6.53, 17.33], [8.74, -7.76, 18.13], [-4.38, -2.8, 18.15], [2.19, -3.52, 7.45], [0.0, -5.02, 7.93], [2.19, -6.46, 8.08], [-8.75, -7.66, 8.88], [0.0, -2.79, 9.28], [-0.0, -5.58, 10.45], [0.0, -0.7, 10.81], [2.19, -2.07, 11.37], [0.0, -3.41, 11.98], [2.19, -5.04, 12.33], [-0.02, -1.28, 13.49], [2.21, -2.93, 13.84], [0.04, -4.26, 14.45], [2.21, -5.59, 15.06], [-8.78, -7.26, 15.38], [2.22, -3.47, 16.58], [0.02, -5.03, 16.99], [-2.1, -6.41, 17.47], [2.26, -1.27, 18.08], [0.06, -2.72, 18.46], [4.38, -10.01, 7.45], [2.19, -11.51, 7.93], [-6.56, -6.46, 8.08], [4.38, -7.66, 8.88], [2.19, -9.28, 9.28], [-8.75, -5.58, 10.45], [2.19, -7.19, 10.81], [4.38, -8.56, 11.37], [2.19, -9.9, 11.98], [-6.57, -5.04, 12.33], [2.21, -7.76, 13.51], [4.37, -9.38, 13.83], [2.18, -10.78, 14.43], [-6.54, -5.61, 14.92], [4.36, -7.19, 15.5], [4.43, -9.99, 16.41], [-8.68, -5.19, 16.95], [0.03, -12.85, 17.68], [4.39, -7.7, 18.23], [2.31, -9.44, 18.22], [-4.37, -10.01, 7.45], [4.38, -5.02, 7.93], [6.57, -6.46, 8.08], [-4.37, -7.66, 8.88], [4.38, -2.79, 9.28], [4.38, -5.58, 10.45], [-6.56, -7.19, 10.81], [-4.38, -8.56, 11.37], [4.38, -3.41, 11.98], [6.57, -5.04, 12.33], [-6.57, -7.79, 13.47], [-4.36, -9.42, 13.82], [4.39, -4.27, 14.49], [6.57, -5.59, 15.08], [-4.32, -7.22, 15.26], [-4.37, -9.93, 16.5], [4.33, -5.1, 17.16], [2.11, -6.35, 17.76], [-4.3, -7.71, 17.91], [4.44, -2.78, 18.52], [0.0, -10.01, 7.45], [-2.19, -11.51, 7.93], [0.0, -12.95, 8.08], [0.0, -7.66, 8.88], [-2.19, -9.28, 9.28], [8.75, -5.58, 10.45], [-2.19, -7.19, 10.81], [0.0, -8.56, 11.37], [-2.19, -9.9, 11.98], [0.0, -11.53, 12.33], [-2.11, -7.77, 13.48], [0.02, -9.4, 13.86], [-2.18, -10.77, 14.46], [0.01, -12.11, 15.07], [0.07, -7.21, 15.46], [-0.02, -9.96, 16.52], [8.76, -5.15, 17.04], [6.55, -6.32, 17.71], [0.01, -7.81, 18.19], [-2.17, -9.43, 18.46], [0.51, -10.42, 31.07], [-0.27, -8.11, 30.63], [2.08, -8.57, 30.62], [-1.83, -9.96, 29.91], [0.76, -9.08, 28.52], [0.27, -11.77, 28.52], [-1.83, -9.96, 27.19], [2.08, -8.57, 26.44], [-0.27, -8.11, 26.43], [0.51, -10.43, 25.66], [-1.61, -8.67, 24.37], [-2.08, -11.33, 24.3], [0.45, -10.42, 22.99], [-0.3, -8.04, 22.37], [2.03, -8.49, 22.31], [-1.83, -9.92, 21.41], [0.63, -8.91, 20.27], [0.26, -11.47, 20.27], [3.64, -6.72, 31.07], [2.86, -4.4, 30.63], [5.2, -4.87, 30.62], [1.29, -6.25, 29.91], [3.88, -5.37, 28.52], [3.4, -8.06, 28.52], [1.3, -6.26, 27.19], [5.2, -4.87, 26.44], [2.86, -4.4, 26.43], [3.64, -6.72, 25.66], [1.59, -4.84, 24.24], [1.06, -7.5, 24.39], [3.61, -6.65, 23.0], [2.89, -4.4, 21.91], [5.2, -4.94, 22.12], [1.27, -6.24, 21.2], [4.23, -5.54, 19.64], [3.4, -8.0, 20.34], [-4.18, -9.5, 31.07], [-4.96, -7.18, 30.63], [-2.61, -7.65, 30.62], [-6.52, -9.04, 29.91], [-3.93, -8.15, 28.52], [6.53, -4.36, 28.52], [-6.52, -9.04, 27.19], [-2.61, -7.65, 26.44], [-4.96, -7.18, 26.43], [-4.18, -9.5, 25.66], [-6.28, -7.71, 24.33], [4.19, -3.91, 24.25], [-4.13, -9.56, 22.96], [-4.97, -7.17, 22.31], [-2.63, -7.63, 22.25], [-6.38, -9.06, 21.5], [-4.09, -8.09, 20.22], [6.61, -4.28, 20.18], [-5.74, -4.86, 31.07], [4.42, -9.04, 30.63], [-4.18, -3.01, 30.62], [2.86, -10.89, 29.91], [-5.5, -3.52, 28.52], [-5.98, -6.21, 28.52], [2.86, -10.89, 27.19], [-4.18, -3.01, 26.44], [4.42, -9.04, 26.43], [-5.74, -4.87, 25.66], [3.08, -9.59, 24.37], [-8.33, -5.77, 24.28], [-5.76, -4.89, 23.03], [4.4, -9.02, 22.34], [-4.19, -2.97, 22.23], [2.78, -10.78, 21.58], [-5.75, -3.76, 20.36], [-4.41, -5.62, 19.07], [8.33, -7.64, 31.07], [7.55, -5.33, 30.63], [-1.05, -12.28, 30.62], [5.98, -7.18, 29.91], [8.57, -6.3, 28.52], [-2.85, -2.5, 28.52], [5.99, -7.18, 27.19], [-1.05, -12.28, 26.44], [7.55, -5.33, 26.43], [8.33, -7.65, 25.66], [6.23, -5.84, 24.3], [5.74, -8.49, 24.36], [8.31, -7.64, 23.03], [7.58, -5.39, 22.15], [-1.06, -12.31, 22.15], [5.94, -7.22, 21.39], [8.74, -5.92, 19.67], [-2.69, -2.14, 20.3], [-1.05, -5.79, 31.07], [-1.83, -3.47, 30.63], [0.51, -3.94, 30.62], [-3.4, -5.33, 29.91], [-0.81, -4.45, 28.52], [-1.29, -7.14, 28.52], [-3.39, -5.33, 27.19], [0.51, -3.94, 26.44], [-1.83, -3.48, 26.43], [-1.05, -5.79, 25.66], [-3.14, -3.97, 24.33], [-3.64, -6.63, 24.36], [-1.03, -5.74, 22.97], [-1.83, -3.49, 22.2], [0.58, -3.94, 22.06], [-3.4, -5.32, 21.48], [-0.94, -4.62, 20.11], [-1.31, -7.16, 20.18], [2.07, -2.08, 31.07], [-9.65, -6.26, 30.63], [-7.3, -6.72, 30.62], [-0.27, -1.62, 29.91], [-8.62, -7.23, 28.52], [1.84, -3.43, 28.52], [-0.27, -1.62, 27.19], [-7.3, -6.72, 26.44], [-9.65, -6.26, 26.43], [2.08, -2.09, 25.66], [-0.01, -0.29, 24.31], [-0.5, -2.97, 24.3], [2.15, -2.13, 23.04], [-9.62, -6.3, 22.11], [-7.3, -6.73, 22.05], [-0.28, -1.63, 21.64], [-8.28, -5.78, 19.38], [2.2, -1.89, 20.38]], "largest_force_eV_per_A": 0.06}, "notes_on_the_results": {"warnings": ["The joined cell has rearranged, moving an atom of Al in CuAl₂ by 1.9 Å, and another search could end elsewhere."]}, "run_times": ["structure search with the learned potential PET-MAD and D3 (226 atoms): 263 s on 16 vCPUs (AMD EPYC).", "r²SCAN+rVV10 relaxation of a slab in our DFT code, 5 runs (100 to 226 atoms): 45 to 1,644 s each on 16 vCPUs (AMD EPYC, Intel Xeon).", "r²SCAN+rVV10 single point of a slab in our DFT code, 2 runs (226 atoms): 370 to 700 s each on 60 vCPUs (AMD EPYC, Intel Xeon).", "r²SCAN+rVV10 single point of a slab in our DFT code, 3 runs (100 to 126 atoms): 100 to 191 s each on 16 vCPUs (AMD EPYC, Intel Xeon)."]}